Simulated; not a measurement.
{"material": "amorphous Lu₂O₃ on InP", "family": "amorphous insulators on silicon, germanium and other cubic channels", "design": {"channel": "InP", "host": "Lu", "guest": null, "share": 0.5, "nitrogen": 0}, "what": "one periodic stack of amorphous Lu₂O₃ and InP(001), with two interfaces", "formula": "In48Lu56O96P40", "method": "A stack is periodic, with two abrupt interfaces on InP(001), and has no native oxide, interlayer, hydrogen or fixed charge. Both of the channel's faces end in In. The insulator has just enough extra anions to take the electrons of the faces' cut bonds. The insulator was melted and quenched between the faces by the learned potential PET-MAD, with every mass set to 25 u, under restraints that keep the channel whole, its back bonds free of anions, the anions apart and the film unpolarised. Then r²SCAN relaxed it for up to about eight steps at one k-point, with the channel's inner planes held, and lined up the two sides by the potentials at their atoms. The insulator's edges are medians over 6 cells of the glass alone, which PET-MAD quenched and r²SCAN relaxed. They are from PBE0 with 1/ε∞ of exact exchange, in one snapshot of PET-MAD's zero-point and 300 K vibrations. The channel's edges are HSE06's at r²SCAN's lattice, with the valence edge raised as spin–orbit coupling raises r²SCAN's. The code is our DFT code, but for the channel's lattice and spin–orbit shift and the glass's ε∞, which are VASP's.", "check_against_measurements": {"summary": "This method failed its check, against internal photoemission from one group on 12 channels and photoemission from seven groups on silicon. Between channels, a change in the insulator's conduction edge over the channel's valence edge was 0.68 eV off (root mean square), where 0.5 was allowed and predicting no change gives 0.70. A change of insulator was 0.69 eV off for electrons, against 0.64, and 0.87 for holes, against 0.92. Without silica, both were about twice as far off as predicting no change. Against internal photoemission, the conduction edges of insulators other than silica lay 0.5 eV too low on silicon, on average, and 0.5 eV too high on germanium. Barriers for holes were 0.7 eV too high on average, and Al₂O₃'s and HfO₂'s on silicon 0.9 to 2.3 eV too high. Nine of the alloy channels weren't compared, SiGe among them. The channel's gap, which the barrier for electrons subtracts, is unchecked, as are the density, the permittivity and the bonds.", "properties": {}}, "caveats": ["The potential feels no long-range field, and it sets where the ions near the interface end up, and so the interface's dipole. Melting eight pairs again in r²SCAN moved their mean barriers by up to 0.7 eV, and the standard errors leave that out.", "A stack has a gap if r²SCAN gives it over 0.3 eV at its one k-point. The others are averaged in, and the mean is unsound if they are the majority.", "By our own rule, a cell is partly crystallised if its cations' strongest Bragg peak is over half a perfect crystal's. Glassy ones have 0.15 to 0.4 of it, and some lie between.", "The hybrid's gaps of these glasses can miss those of real films by about 2 eV either way. Silica's is 9.9 eV against a measured 8.9 (Afanas'ev and Stesmans, 2000)."], "this_stack": {"electron_barrier_ev": 2.39, "hole_barrier_ev": 1.775, "r2scan_gap_at_one_k_point_ev": 1.535}, "mean_of_all_stacks": {"electron_barrier_ev": 2.25, "hole_barrier_ev": 1.915, "percent_with_a_gap": 100.0}, "partly_crystallised": false, "strongest_bragg_peak_of_the_cations": 0.254, "mean_atom_of_the_channel_faces": {"bonds_to_insulator_anions": 2.375, "bonds_to_insulator_cations": 0.188, "bonds_along_the_face": 0.0, "share_with_under_four_bonds": 0.062}, "largest_force_left_ev_angstrom": 1.029, "quench_ps": 13.8, "structure_from_learned_potential": {"lattice_angstrom": [[11.81, 0.0, 0.0], [0.0, 11.81, 0.0], [0.0, 0.0, 32.007]], "sites_fractional": [["In", 0.988, 0.9882, 0.4631], ["In", 0.2187, 0.2442, 0.4666], ["In", 0.0117, 0.4882, 0.4626], ["In", 0.2598, 0.7809, 0.4668], ["In", 0.4899, 0.9974, 0.4699], ["In", 0.7292, 0.2259, 0.4763], ["In", 0.5201, 0.527, 0.4598], ["In", 0.7497, 0.7399, 0.4456], ["P", 0.1292, 0.3742, 0.4126], ["P", 0.37, 0.1278, 0.4196], ["P", 0.1226, 0.8727, 0.415], ["P", 0.3731, 0.6362, 0.4182], ["P", 0.6238, 0.3668, 0.4201], ["P", 0.8604, 0.1202, 0.42], ["P", 0.6134, 0.8791, 0.4147], ["P", 0.8848, 0.6093, 0.4121], ["In", 0.993, 0.2437, 0.3705], ["In", 0.2519, 0.0029, 0.3702], ["In", 0.0008, 0.7477, 0.368], ["In", 0.2554, 0.5049, 0.369], ["In", 0.4958, 0.2478, 0.3711], ["In", 0.7457, 0.9987, 0.369], ["In", 0.4977, 0.7509, 0.3676], ["In", 0.7448, 0.4903, 0.3693], ["P", 0.125, 0.125, 0.3228], ["P", 0.375, 0.375, 0.3228], ["P", 0.125, 0.625, 0.3228], ["P", 0.375, 0.875, 0.3228], ["P", 0.625, 0.125, 0.3228], ["P", 0.875, 0.375, 0.3228], ["P", 0.625, 0.625, 0.3228], ["P", 0.875, 0.875, 0.3228], ["In", 0.0, 0.0, 0.2767], ["In", 0.25, 0.25, 0.2767], ["In", 0.0, 0.5, 0.2767], ["In", 0.25, 0.75, 0.2767], ["In", 0.5, 0.0, 0.2767], ["In", 0.75, 0.25, 0.2767], ["In", 0.5, 0.5, 0.2767], ["In", 0.75, 0.75, 0.2767], ["P", 0.125, 0.375, 0.2306], ["P", 0.375, 0.125, 0.2306], ["P", 0.125, 0.875, 0.2306], ["P", 0.375, 0.625, 0.2306], ["P", 0.625, 0.375, 0.2306], ["P", 0.875, 0.125, 0.2306], ["P", 0.625, 0.875, 0.2306], ["P", 0.875, 0.625, 0.2306], ["In", 0.0, 0.25, 0.1845], ["In", 0.25, 0.0, 0.1845], ["In", 0.0, 0.75, 0.1845], ["In", 0.25, 0.5, 0.1845], ["In", 0.5, 0.25, 0.1845], ["In", 0.75, 0.0, 0.1845], ["In", 0.5, 0.75, 0.1845], ["In", 0.75, 0.5, 0.1845], ["P", 0.125, 0.125, 0.1384], ["P", 0.375, 0.375, 0.1384], ["P", 0.125, 0.625, 0.1384], ["P", 0.375, 0.875, 0.1384], ["P", 0.625, 0.125, 0.1384], ["P", 0.875, 0.375, 0.1384], ["P", 0.625, 0.625, 0.1384], ["P", 0.875, 0.875, 0.1384], ["In", 0.0033, 0.9931, 0.0926], ["In", 0.2596, 0.241, 0.0931], ["In", 0.998, 0.4999, 0.0898], ["In", 0.255, 0.7489, 0.0902], ["In", 0.504, 0.992, 0.0913], ["In", 0.7485, 0.255, 0.0924], ["In", 0.5005, 0.4998, 0.0896], ["In", 0.7551, 0.746, 0.0909], ["P", 0.1449, 0.375, 0.0482], ["P", 0.3677, 0.1058, 0.0453], ["P", 0.1251, 0.8705, 0.045], ["P", 0.3903, 0.6365, 0.0395], ["P", 0.626, 0.3757, 0.0448], ["P", 0.8698, 0.1174, 0.0517], ["P", 0.6387, 0.8778, 0.0436], ["P", 0.863, 0.6136, 0.0426], ["In", 0.0099, 0.2407, 0.0138], ["In", 0.2359, 0.9954, 0.9916], ["In", 0.0052, 0.7319, 0.0028], ["In", 0.2444, 0.5239, 0.0005], ["In", 0.5146, 0.2234, 0.0069], ["In", 0.7096, 0.0539, 0.9996], ["In", 0.549, 0.7408, 0.9919], ["In", 0.7514, 0.4788, 0.9857], ["O", 0.143, 0.3247, 0.6332], ["O", 0.9308, 0.3442, 0.7509], ["Lu", 0.5636, 0.4478, 0.8205], ["O", 0.0799, 0.6087, 0.5041], ["Lu", 0.8448, 0.6429, 0.6199], ["Lu", 0.8003, 0.4408, 0.8788], ["Lu", 0.4033, 0.8323, 0.5553], ["Lu", 0.7838, 0.8297, 0.7204], ["O", 0.2604, 0.5034, 0.8228], ["O", 0.1471, 0.1249, 0.7047], ["O", 0.6627, 0.1461, 0.6143], ["O", 0.3016, 0.4629, 0.585], ["O", 0.9581, 0.6545, 0.8304], ["O", 0.581, 0.6311, 0.8251], ["O", 0.6454, 0.7282, 0.75], ["Lu", 0.5554, 0.2987, 0.7385], ["O", 0.8776, 0.3454, 0.9924], ["Lu", 0.5134, 0.9599, 0.7253], ["O", 0.2483, 0.9239, 0.5775], ["O", 0.4267, 0.3767, 0.8634], ["O", 0.9067, 0.906, 0.8722], ["Lu", 0.242, 0.0676, 0.8757], ["O", 0.4867, 0.1316, 0.7537], ["O", 0.3341, 0.9286, 0.4957], ["Lu", 0.7715, 0.1466, 0.6735], ["O", 0.7309, 0.8842, 0.5842], ["O", 0.0945, 0.5944, 0.981], ["O", 0.1037, 0.3184, 0.8092], ["Lu", 0.2899, 0.788, 0.8933], ["O", 0.4298, 0.287, 0.6823], ["O", 0.155, 0.9593, 0.6508], ["O", 0.5679, 0.898, 0.5189], ["O", 0.5013, 0.3202, 0.5875], ["O", 0.2351, 0.4445, 0.9412], ["Lu", 0.6998, 0.324, 0.5952], ["O", 0.3076, 0.8747, 0.9517], ["Lu", 0.4618, 0.9859, 0.9254], ["Lu", 0.6693, 0.036, 0.5556], ["Lu", 0.4798, 0.7306, 0.7882], ["O", 0.539, 0.127, 0.8912], ["O", 0.1629, 0.6389, 0.8884], ["O", 0.7079, 0.3458, 0.9378], ["O", 0.6098, 0.2737, 0.8093], ["O", 0.2178, 0.2536, 0.8804], ["Lu", 0.4771, 0.1729, 0.6293], ["Lu", 0.5425, 0.3038, 0.9084], ["Lu", 0.6833, 0.7637, 0.5376], ["O", 0.3331, 0.122, 0.8203], ["O", 0.1003, 0.1125, 0.9757], ["Lu", 0.0333, 0.6885, 0.7264], ["O", 0.315, 0.9468, 0.7309], ["Lu", 0.2263, 0.2841, 0.5725], ["O", 0.4574, 0.5496, 0.6507], ["Lu", 0.4973, 0.5398, 0.5868], ["O", 0.0838, 0.1357, 0.4849], ["Lu", 0.7507, 0.9072, 0.8422], ["O", 0.4178, 0.6291, 0.7381], ["Lu", 0.5806, 0.6202, 0.7009], ["O", 0.8198, 0.8451, 0.7883], ["O", 0.2466, 0.5244, 0.6902], ["O", 0.989, 0.4394, 0.8643], ["Lu", 0.0209, 0.961, 0.8192], ["Lu", 0.8143, 0.4392, 0.7139], ["Lu", 0.7702, 0.6571, 0.8], ["O", 0.4911, 0.9147, 0.791], ["Lu", 0.9742, 0.7456, 0.53], ["O", 0.8902, 0.3822, 0.49], ["O", 0.1681, 0.8945, 0.8543], ["O", 0.9135, 0.5164, 0.6598], ["O", 0.5574, 0.8298, 0.9351], ["Lu", 0.193, 0.0291, 0.5302], ["O", 0.8313, 0.8196, 0.4953], ["Lu", 0.8495, 0.2423, 0.9381], ["Lu", 0.1437, 0.8044, 0.6203], ["Lu", 0.3246, 0.1528, 0.7217], ["O", 0.114, 0.5658, 0.7663], ["O", 0.4837, 0.8098, 0.6816], ["O", 0.9773, 0.8137, 0.9467], ["O", 0.813, 0.1392, 0.5277], ["O", 0.9467, 0.1283, 0.8014], ["Lu", 0.9147, 0.7201, 0.8911], ["O", 0.3226, 0.7649, 0.6195], ["O", 0.2459, 0.2997, 0.7496], ["O", 0.4125, 0.6521, 0.8994], ["O", 0.4925, 0.9694, 0.599], ["O", 0.8398, 0.2616, 0.87], ["O", 0.384, 0.9404, 0.8703], ["O", 0.092, 0.1594, 0.5697], ["Lu", 0.2973, 0.9295, 0.7998], ["Lu", 0.3402, 0.9535, 0.6378], ["Lu", 0.1492, 0.6747, 0.8197], ["O", 0.941, 0.1742, 0.6548], ["Lu", 0.1122, 0.1321, 0.6397], ["O", 0.7741, 0.3292, 0.6568], ["O", 0.7202, 0.7151, 0.663], ["O", 0.8296, 0.0661, 0.9496], ["Lu", 0.956, 0.353, 0.6347], ["O", 0.3093, 0.0942, 0.9374], ["O", 0.1662, 0.7523, 0.6852], ["Lu", 0.5223, 0.1029, 0.8219], ["O", 0.4247, 0.2983, 0.9582], ["O", 0.9551, 0.8469, 0.7057], ["Lu", 0.2303, 0.2585, 0.9455], ["O", 0.6976, 0.0584, 0.8171], ["O", 0.8763, 0.5592, 0.9243], ["O", 0.8284, 0.6442, 0.5523], ["O", 0.3182, 0.7504, 0.8179], ["O", 0.6628, 0.3419, 0.5242], ["Lu", 0.7722, 0.4876, 0.5263], ["O", 0.6405, 0.4673, 0.7273], ["O", 0.9933, 0.7334, 0.597], ["O", 0.4268, 0.4638, 0.5119], ["O", 0.8735, 0.6017, 0.7453], ["O", 0.5425, 0.7177, 0.5794], ["O", 0.6207, 0.4749, 0.8837], ["Lu", 0.9795, 0.4724, 0.7979], ["O", 0.7801, 0.4742, 0.814], ["Lu", 0.1296, 0.9332, 0.7189], ["O", 0.7251, 0.2184, 0.732], ["O", 0.6865, 0.9619, 0.69], ["O", 0.6583, 0.6144, 0.4897], ["O", 0.1478, 0.3663, 0.5182], ["Lu", 0.3135, 0.4098, 0.6515], ["O", 0.6377, 0.6078, 0.964], ["Lu", 0.6122, 0.8519, 0.6345], ["O", 0.7448, 0.7339, 0.8679], ["O", 0.319, 0.1972, 0.5221], ["O", 0.0331, 0.304, 0.9323], ["Lu", 0.0669, 0.2116, 0.7582], ["Lu", 0.5937, 0.6556, 0.8985], ["Lu", 0.3353, 0.6832, 0.6791], ["O", 0.5766, 0.1339, 0.5022], ["O", 0.1446, 0.0357, 0.7795], ["O", 0.3004, 0.149, 0.6166], ["Lu", 0.7821, 0.208, 0.799], ["O", 0.0609, 0.9058, 0.5155], ["O", 0.0586, 0.0774, 0.8795], ["Lu", 0.3141, 0.513, 0.8851], ["Lu", 0.9771, 0.9859, 0.9284], ["Lu", 0.0519, 0.4931, 0.9251], ["O", 0.3079, 0.6989, 0.5224], ["Lu", 0.0284, 0.2544, 0.8633], ["Lu", 0.293, 0.3067, 0.8188], ["O", 0.6762, 0.5044, 0.5884], ["O", 0.1016, 0.8086, 0.7732], ["Lu", 0.4848, 0.2895, 0.5225], ["O", 0.4407, 0.0585, 0.6771], ["Lu", 0.2471, 0.5288, 0.5263], ["Lu", 0.9656, 0.2422, 0.5287], ["O", 0.8793, 0.3572, 0.5753], ["O", 0.435, 0.396, 0.7759], ["Lu", 0.2859, 0.4889, 0.7542]]}, "structure_after_r2scan": {"lattice_angstrom": [[11.81, 0.0, 0.0], [0.0, 11.81, 0.0], [0.0, 0.0, 32.007]], "sites_fractional": [["In", 0.9821, 0.9896, 0.4665], ["In", 0.2176, 0.2512, 0.4651], ["In", 0.0324, 0.4883, 0.4684], ["In", 0.2395, 0.7992, 0.4727], ["In", 0.4914, 0.0112, 0.4704], ["In", 0.7249, 0.2355, 0.4775], ["In", 0.5251, 0.5418, 0.4577], ["In", 0.7614, 0.7509, 0.4441], ["P", 0.128, 0.3779, 0.4109], ["P", 0.3705, 0.1327, 0.419], ["P", 0.1174, 0.8821, 0.4149], ["P", 0.3659, 0.6455, 0.4201], ["P", 0.6251, 0.3752, 0.4202], ["P", 0.8585, 0.1258, 0.4215], ["P", 0.6146, 0.8833, 0.4153], ["P", 0.892, 0.6097, 0.4144], ["In", 0.9917, 0.244, 0.3717], ["In", 0.2533, 0.0044, 0.3707], ["In", 0.0025, 0.7486, 0.3688], ["In", 0.2593, 0.5088, 0.3699], ["In", 0.4985, 0.2517, 0.3714], ["In", 0.7482, 0.0018, 0.3698], ["In", 0.4977, 0.7518, 0.3692], ["In", 0.7503, 0.4952, 0.3704], ["P", 0.125, 0.125, 0.3228], ["P", 0.375, 0.375, 0.3228], ["P", 0.125, 0.625, 0.3228], ["P", 0.375, 0.875, 0.3228], ["P", 0.625, 0.125, 0.3228], ["P", 0.875, 0.375, 0.3228], ["P", 0.625, 0.625, 0.3228], ["P", 0.875, 0.875, 0.3228], ["In", 0.0, 0.0, 0.2767], ["In", 0.25, 0.25, 0.2767], ["In", 0.0, 0.5, 0.2767], ["In", 0.25, 0.75, 0.2767], ["In", 0.5, 0.0, 0.2767], ["In", 0.75, 0.25, 0.2767], ["In", 0.5, 0.5, 0.2767], ["In", 0.75, 0.75, 0.2767], ["P", 0.125, 0.375, 0.2306], ["P", 0.375, 0.125, 0.2306], ["P", 0.125, 0.875, 0.2306], ["P", 0.375, 0.625, 0.2306], ["P", 0.625, 0.375, 0.2306], ["P", 0.875, 0.125, 0.2306], ["P", 0.625, 0.875, 0.2306], ["P", 0.875, 0.625, 0.2306], ["In", 0.0, 0.25, 0.1845], ["In", 0.25, 0.0, 0.1845], ["In", 0.0, 0.75, 0.1845], ["In", 0.25, 0.5, 0.1845], ["In", 0.5, 0.25, 0.1845], ["In", 0.75, 0.0, 0.1845], ["In", 0.5, 0.75, 0.1845], ["In", 0.75, 0.5, 0.1845], ["P", 0.125, 0.125, 0.1384], ["P", 0.375, 0.375, 0.1384], ["P", 0.125, 0.625, 0.1384], ["P", 0.375, 0.875, 0.1384], ["P", 0.625, 0.125, 0.1384], ["P", 0.875, 0.375, 0.1384], ["P", 0.625, 0.625, 0.1384], ["P", 0.875, 0.875, 0.1384], ["In", 0.0085, 0.9924, 0.0934], ["In", 0.2592, 0.2419, 0.0918], ["In", 0.9958, 0.5011, 0.0901], ["In", 0.2554, 0.7459, 0.0913], ["In", 0.5015, 0.9982, 0.0905], ["In", 0.7402, 0.2625, 0.0935], ["In", 0.497, 0.5047, 0.0913], ["In", 0.7456, 0.7517, 0.0908], ["P", 0.1298, 0.3656, 0.0467], ["P", 0.3884, 0.125, 0.0411], ["P", 0.1412, 0.8791, 0.0456], ["P", 0.3802, 0.63, 0.0392], ["P", 0.6415, 0.4054, 0.0467], ["P", 0.8735, 0.1269, 0.0529], ["P", 0.6132, 0.8667, 0.0378], ["P", 0.8695, 0.6313, 0.0445], ["In", 0.0145, 0.2212, 0.0058], ["In", 0.2629, 0.9937, 0.9921], ["In", 0.0186, 0.7419, 0.0053], ["In", 0.2344, 0.513, 0.0013], ["In", 0.5156, 0.281, 0.0052], ["In", 0.7567, 0.9983, 0.0087], ["In", 0.4897, 0.7444, 0.9782], ["In", 0.7555, 0.5297, 0.9848], ["O", 0.1415, 0.3486, 0.6316], ["O", 0.961, 0.3744, 0.745], ["Lu", 0.5421, 0.4595, 0.8246], ["O", 0.0992, 0.6324, 0.5001], ["Lu", 0.8434, 0.6511, 0.6179], ["Lu", 0.8099, 0.4638, 0.8735], ["Lu", 0.412, 0.8516, 0.5562], ["Lu", 0.7947, 0.8345, 0.7245], ["O", 0.229, 0.5094, 0.8247], ["O", 0.1596, 0.1445, 0.7049], ["O", 0.6732, 0.1645, 0.6174], ["O", 0.3129, 0.4766, 0.5829], ["O", 0.9742, 0.6618, 0.8291], ["O", 0.585, 0.6381, 0.8264], ["O", 0.6433, 0.746, 0.75], ["Lu", 0.5669, 0.3132, 0.7422], ["O", 0.8635, 0.3899, 0.9754], ["Lu", 0.5218, 0.9732, 0.7249], ["O", 0.2694, 0.9539, 0.5798], ["O", 0.4073, 0.4046, 0.8657], ["O", 0.9031, 0.9068, 0.8784], ["Lu", 0.2388, 0.0713, 0.871], ["O", 0.4997, 0.1407, 0.7566], ["O", 0.3367, 0.9439, 0.4961], ["Lu", 0.7808, 0.164, 0.6774], ["O", 0.7364, 0.9005, 0.5835], ["O", 0.0873, 0.5941, 0.9834], ["O", 0.0964, 0.3141, 0.8137], ["Lu", 0.3052, 0.7981, 0.888], ["O", 0.4421, 0.3023, 0.6872], ["O", 0.1611, 0.9779, 0.6483], ["O", 0.5726, 0.918, 0.5195], ["O", 0.5187, 0.3462, 0.592], ["O", 0.2061, 0.4395, 0.9416], ["Lu", 0.7127, 0.3422, 0.5994], ["O", 0.3686, 0.869, 0.9575], ["Lu", 0.4772, 0.997, 0.92], ["Lu", 0.6653, 0.0523, 0.5593], ["Lu", 0.4862, 0.7387, 0.7871], ["O", 0.5196, 0.1485, 0.8881], ["O", 0.1672, 0.6786, 0.8869], ["O", 0.6459, 0.3005, 0.9573], ["O", 0.6143, 0.301, 0.8113], ["O", 0.2118, 0.2522, 0.8815], ["Lu", 0.4857, 0.1911, 0.6323], ["Lu", 0.5229, 0.3175, 0.9076], ["Lu", 0.6885, 0.7837, 0.5361], ["O", 0.3172, 0.1305, 0.8129], ["O", 0.1098, 0.0884, 0.9771], ["Lu", 0.0436, 0.6967, 0.719], ["O", 0.3134, 0.9668, 0.7265], ["Lu", 0.2176, 0.3108, 0.5704], ["O", 0.4691, 0.5634, 0.6504], ["Lu", 0.5128, 0.5547, 0.5876], ["O", 0.0818, 0.1436, 0.486], ["Lu", 0.7394, 0.8967, 0.8548], ["O", 0.4199, 0.6425, 0.7364], ["Lu", 0.5869, 0.6285, 0.7015], ["O", 0.8232, 0.8597, 0.7951], ["O", 0.2559, 0.5282, 0.6873], ["O", 0.9949, 0.4391, 0.8755], ["Lu", 0.0005, 0.9771, 0.8218], ["Lu", 0.8284, 0.4705, 0.7187], ["Lu", 0.7866, 0.6692, 0.8003], ["O", 0.4777, 0.9207, 0.7876], ["Lu", 0.9838, 0.7539, 0.5287], ["O", 0.8983, 0.3951, 0.4939], ["O", 0.1672, 0.9035, 0.8489], ["O", 0.9208, 0.5406, 0.6616], ["O", 0.5873, 0.8492, 0.9116], ["Lu", 0.2037, 0.0473, 0.5309], ["O", 0.8516, 0.8439, 0.4902], ["Lu", 0.806, 0.245, 0.9416], ["Lu", 0.1519, 0.8243, 0.6144], ["Lu", 0.3322, 0.1687, 0.727], ["O", 0.1157, 0.5777, 0.7616], ["O", 0.4789, 0.8334, 0.6778], ["O", 0.9904, 0.8242, 0.9499], ["O", 0.8104, 0.1471, 0.5281], ["O", 0.9371, 0.1498, 0.8099], ["Lu", 0.9451, 0.7222, 0.8924], ["O", 0.3295, 0.7732, 0.6153], ["O", 0.2367, 0.3152, 0.7524], ["O", 0.4111, 0.6556, 0.9078], ["O", 0.5043, 0.9896, 0.602], ["O", 0.8206, 0.2784, 0.8771], ["O", 0.3897, 0.9586, 0.8664], ["O", 0.0967, 0.173, 0.5701], ["Lu", 0.2795, 0.9255, 0.7918], ["Lu", 0.3544, 0.9533, 0.6445], ["Lu", 0.154, 0.6903, 0.816], ["O", 0.952, 0.189, 0.6599], ["Lu", 0.1243, 0.1542, 0.6404], ["O", 0.7802, 0.3467, 0.6628], ["O", 0.7218, 0.724, 0.6619], ["O", 0.8231, 0.0634, 0.9538], ["Lu", 0.9637, 0.3708, 0.6412], ["O", 0.3082, 0.0815, 0.9349], ["O", 0.1694, 0.7621, 0.6766], ["Lu", 0.5022, 0.0856, 0.8218], ["O", 0.4004, 0.3147, 0.9583], ["O", 0.9637, 0.8631, 0.7084], ["Lu", 0.2285, 0.2513, 0.9452], ["O", 0.6822, 0.0518, 0.8277], ["O", 0.8696, 0.5786, 0.9273], ["O", 0.8334, 0.6617, 0.5476], ["O", 0.3302, 0.7543, 0.8221], ["O", 0.6693, 0.355, 0.526], ["Lu", 0.7729, 0.5042, 0.5234], ["O", 0.6487, 0.4812, 0.7295], ["O", 0.9995, 0.7438, 0.595], ["O", 0.4431, 0.4822, 0.5122], ["O", 0.8659, 0.6501, 0.7385], ["O", 0.5542, 0.7317, 0.5769], ["O", 0.6303, 0.4701, 0.8872], ["Lu", 0.0118, 0.4741, 0.8026], ["O", 0.82, 0.4882, 0.8089], ["Lu", 0.1268, 0.9501, 0.7149], ["O", 0.7327, 0.2184, 0.7383], ["O", 0.6928, 0.9691, 0.6911], ["O", 0.6641, 0.6301, 0.4872], ["O", 0.1547, 0.3965, 0.5129], ["Lu", 0.3273, 0.4107, 0.6488], ["O", 0.6217, 0.6306, 0.963], ["Lu", 0.6261, 0.8677, 0.6366], ["O", 0.7665, 0.7135, 0.8679], ["O", 0.3178, 0.219, 0.5212], ["O", 0.0186, 0.2694, 0.941], ["Lu", 0.0654, 0.2231, 0.7573], ["Lu", 0.601, 0.6619, 0.8959], ["Lu", 0.3382, 0.6889, 0.6751], ["O", 0.573, 0.1512, 0.5041], ["O", 0.1157, 0.0374, 0.7758], ["O", 0.3123, 0.2124, 0.6169], ["Lu", 0.7629, 0.1989, 0.806], ["O", 0.0842, 0.9076, 0.5153], ["O", 0.055, 0.0766, 0.8798], ["Lu", 0.2822, 0.5298, 0.8894], ["Lu", 0.9822, 0.9949, 0.9322], ["Lu", 0.0117, 0.4631, 0.9425], ["O", 0.3145, 0.7203, 0.5239], ["Lu", 0.0129, 0.2511, 0.8666], ["Lu", 0.2819, 0.3195, 0.8207], ["O", 0.6964, 0.5246, 0.5897], ["O", 0.145, 0.8095, 0.764], ["Lu", 0.4881, 0.3079, 0.5278], ["O", 0.4437, 0.0779, 0.6789], ["Lu", 0.2679, 0.5485, 0.5245], ["Lu", 0.9593, 0.2469, 0.5317], ["O", 0.8912, 0.359, 0.5807], ["O", 0.4288, 0.4055, 0.7773], ["Lu", 0.2834, 0.4973, 0.7511]]}, "definitions": "The barrier for holes is the channel's valence edge less the insulator's, and that for electrons is the insulator's conduction edge less the channel's. By our own rule, the glass's valence edge passes over one filled level for every 20 anions, which in oxides usually puts it 0.2 to 0.7 eV under the highest, and with nitrogen can put it further. Its conduction edge passes over up to as many empty levels that are spread over fewer than ten atoms.", "run_times": ["r²SCAN and HSE06 on the channel's crystal in our DFT code (8 atoms): 28 s on 16 vCPUs (AMD EPYC).", "melt, quench and vibrations of the glass with PET-MAD, 6 runs (100 atoms): 776 to 1,995 s each on 4 vCPUs (AMD EPYC, Intel Xeon).", "r²SCAN relaxation of the glass in our DFT code, 6 runs (100 atoms): 135 to 831 s each on 16 vCPUs (AMD EPYC).", "levels of the glass in our DFT code, once with HSE06 and twice with dielectric-dependent PBE0, 6 runs (100 atoms): 531 to 915 s each on 16 vCPUs (AMD EPYC, Intel Xeon).", "melt and quench of the insulator on the channel with PET-MAD, 10 runs (240 atoms): 660 to 1,593 s each on 16 vCPUs (AMD EPYC, Intel Xeon).", "r²SCAN relaxation of the stack in our DFT code, 10 runs (240 atoms): 294 to 681 s each on 16 vCPUs (AMD EPYC, Intel Xeon)."]}